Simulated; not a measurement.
{"formula": "CaMoF5", "space_group": "C2/c", "property": "relaxed structure and formation energy", "method": {"name": "r²SCAN+U (U = 2.7 eV on Mo)", "program": "dft", "known_error": "On oxides and halides with a U in our tests, it missed measured formation enthalpies by 0.03 eV per atom and volumes by 1% on average. Its competing phases and elements may have used any of our builds. Put on one zero, their energies agreed within 0.13 meV per atom in nine of ten, but about one magnetic run in fifty ended in another state."}, "notes": ["A learned potential took the relaxation's first steps, and DFT finished it. No distortion of lower symmetry was looked for, except any that an order of spins or orbitals brings, so the crystal may be unstable against one.", "The hull is built from a list of measured and predicted phases of these elements, in the same method. Most of those were relaxed by a learned potential and then loosely by DFT, which in a few left the potential's cell as it was.", "The energies of the metals with a U, and of O₂, F₂ and Cl₂, each have a shift that is fitted to measured formation enthalpies.", "In our tests on fluorides of Cr and Co, the method favoured the metal's higher valence by about 0.2 eV per metal atom, which bears on the energy above the hull.", "A label such as F1 counts that element's sites, in the structure's order.", "The formation energy is relative to fcc Ca, Mo's fitted energy and F₂'s fitted energy.", "The relaxed crystal is itself among the listed phases, one from the Materials Project.", "The gap in r²SCAN+U may be too narrow, but a U on Mo or W can also open a gap in a crystal that is really a metal.", "r²SCAN+U can choose the wrong magnetic order, or give one to a crystal that really has none."], "caution": "Some of these results are doubtful; see the notes after them.", "values": {"formation_energy_eV_per_atom": -3.39, "energy_above_hull_meV_per_atom": 32, "band_gap_eV": 3.75, "gap_is_direct": false, "least_direct_gap_eV": 3.78, "density_g_per_cm3": 3.45, "volume_Å3_per_atom": 15.88, "magnetic_order": "ferromagnetic", "kind_of_order_is_decided_in_this_method": false, "net_moment_μB_per_formula_unit": 3.0, "dimensions_of_bonding": 3, "is_polar": false, "nearest_neighbours_Å": {"Mo–F": 2.03, "Ca–F": 2.19}, "neighbours": {"Ca": "7 F at 2.19 to 2.49 Å [distorted CaF₇ pentagonal bipyramid]", "Mo": "6 F (2 at 2.03, 2 at 2.07 and 2 at 2.08 Å) [MoF₆ octahedron, angles 78 to 102°]", "F1": "2 Mo at 2.08 Å (140° apart) and 1 Ca at 2.41 Å", "F2": "1 Mo at 2.07 Å and 2 Ca at 2.30 and 2.49 Å", "F3": "1 Mo at 2.03 Å and 1 Ca at 2.19 Å"}, "shortest_distances_of_other_pairs_Å": {"Ca–Mo": 3.68, "Mo–Mo": 3.91, "Ca–Ca": 3.94}, "lowest_mixture_of_other_formulas": [{"formula": "MoF3", "space_group": "R-3c", "share_of_atoms": 0.571, "formation_energy_eV_per_atom": -2.795, "structure_is_from": "the Materials Project"}, {"formula": "CaF2", "space_group": "Fm-3m", "share_of_atoms": 0.429, "formation_energy_eV_per_atom": -4.259, "structure_is_from": "the Materials Project"}], "energy_above_that_mixture_meV_per_atom": 32}, "structure": {"cell": {"a": 9.272, "b": 6.746, "c": 7.821, "beta": 114.61}, "sites": [["Ca", "4e", 0, 0.4625, 0.25], ["Mo", "4a", 0, 0, 0], ["F", "4e", 0, 0.1056, 0.25], ["F", "8f", 0.0108, 0.3035, 0.9684], ["F", "8f", 0.2399, 0.0263, 0.6253]], "relaxed_in": "r²SCAN+U (U = 2.7 eV on Mo)", "before_relaxation": {"source": "a calculated one from the Alexandria database", "space_group": "C2/c", "cell": {"a": 9.416, "b": 6.857, "c": 7.978, "beta": 114.9}, "sites": [["Ca", "4e", 0, 0.4649, 0.25], ["Mo", "4a", 0, 0, 0], ["F", "4e", 0, 0.1043, 0.25], ["F", "8f", 0.01, 0.3038, 0.9667], ["F", "8f", 0.2414, 0.0241, 0.6256]]}}, "notes_on_the_results": {"notes": ["The lowest orders that were compared lie within 1 meV per magnetic atom of each other, so in this method the crystal would order only below about 10 K, if at all, unless other pairs of spins couple more strongly.", "Through its 7 F, Ca shares edges with 2 Ca and 2 Mo, and corners with 4 Mo. Through its 6 F, Mo shares edges with 2 Ca, and corners with 4 Ca and 2 Mo (Mo–F–Mo 140°).", "Another structure of this formula, one from the Materials Project in space group P2_1/c, lies 5 meV per atom above the crystal, which counts as a tie, and its volume is about 3% smaller.", "The magnetic order is undecided, since the lowest states are too close to rank with confidence.", "The gap depends on the order: in r²SCAN+U and on the same k-points, another state, with opposed spins and no net moment, has a gap that is 0.44 eV wider.", "Occupations of the d shells' natural orbitals, out of 1 for each spin, with U = 2.7 eV on Mo: Mo, majority 0.98 × 3, 0.24, 0.21 and minority 0.21, 0.18, 0.10, 0.09, 0.07.", "The band gap is indirect, from the zone-boundary point k = (1, 0, 0) to Γ. Both edges of the gap belong to the majority spin. The least direct gap within one spin lies at the zone-boundary point k = (1, 0, 0). Here k is in the reciprocal axes of the conventional cell."]}, "run_times": {"relaxation_and_ground_state": ["The learned potential PET-MAD, first guess at the structure, which DFT may not use (14 atoms): 13 s on 4 vCPUs (AMD EPYC).", "r²SCAN+U single point, 6 runs (14 atoms): from 9 s (48 k-points, light settings) to 17 s (4×4×4 k-mesh, spin-polarised, light settings) on 4 vCPUs (AMD EPYC), summing to 85 s.", "r²SCAN+U single point, 8 runs (spin-polarised): from 8 s (28 atoms, 25 k-points, light settings) to 20 s (14 atoms, 192 k-points) on 16 vCPUs (AMD EPYC), summing to 90 s.", "r²SCAN+U relaxation (14 atoms, 48 k-points, spin-polarised, 6 steps): 17 s on 16 vCPUs (AMD EPYC).", "r²SCAN+U single point with band energies, 2 runs (14 atoms, 192 k-points, spin-polarised): 20 s (bands at 30 k-points) and 25 s (bands at 106 k-points) on 16 vCPUs (AMD EPYC).", "Together these used 47 vCPU-minutes."]}}